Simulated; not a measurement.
{"formula": "NiCl2·6H2O", "space_group": "C2/m", "property": "magnetic ground state among collinear orders", "method": {"name": "r²SCAN+U+rVV10 (U = 2.4 eV on Ni)", "program": "dft", "known_error": "On oxides and halides with a U in our tests, it told rightly whether a magnet has a net moment or is an antiferromagnet in 158 of 184, missed measured ordered moments by 0.3 μB on average, and gave an order to 10 of 11 that really have none. Its competing phases and elements may have used any of our builds. Put on one zero, their energies agreed within 0.13 meV per atom in nine of ten, but about one magnetic run in fifty ended in another state."}, "notes": ["The moments are spins alone, and a site's is that within a sphere whose radius is about 0.4 of its atom's shortest bond.", "In our tests on oxides of divalent Mn or Ni, the gap in r²SCAN with a U was mostly too narrow, by up to 1.8 eV."], "caution": "Some of these results are doubtful; see the notes after them.", "structure": {"cell": {"a": 10.215, "b": 6.965, "c": 6.415, "beta": 123.3}, "sites": [["Ni", "2a", 0, 0, 0], ["O", "4i", 0.2881, 0, 0.7079], ["O", "8j", 0.0353, 0.2012, 0.2612], ["H", "4i", 0.185, 0, 0.5531], ["H", "4i", 0.2716, 0, 0.8448], ["H", "8j", 0.0574, 0.2656, 0.7648], ["H", "8j", 0.1066, 0.3063, 0.2813], ["Cl", "4i", 0.277, 0, 0.1794]], "relaxed_in": "r²SCAN+U+rVV10 (U = 2.4 eV on Ni)", "starting_structure": "a measured one from the Crystallography Open Database"}, "values": {"magnetic_order": "antiferromagnetic", "kind_of_order_is_decided_in_this_method": true, "net_moment_μB_per_formula_unit": 0.0, "site_moments_μB": {"Ni": [1.71, -1.71], "Cl": [0.03, -0.03]}, "list_of_orders": [{"order": "the ground state's order (spins opposed in all of the Ni–Ni pairs at 6.18 Å and all at 6.41 Å)", "energy_meV_per_magnetic_atom": -1.7}, {"order": "spins opposed in all of the Ni–Ni pairs at 6.18 Å and none at 6.41 Å", "energy_meV_per_magnetic_atom": -1.5}, {"order": "spins opposed in half of the Ni–Ni pairs at 6.18 Å and none at 6.41 Å", "energy_meV_per_magnetic_atom": -0.9}, {"order": "spins opposed in half of the Ni–Ni pairs at 6.18 Å and all at 6.41 Å", "energy_meV_per_magnetic_atom": -0.8}, {"order": "parallel spins", "energy_meV_per_magnetic_atom": 0}]}, "ground_state": {"method": "r²SCAN+U+rVV10", "program": "dft", "energy_above_hull_meV_per_atom": 0}, "notes_on_the_results": {"notes": ["By their coarse meshes of k-points, the list's energies can be several meV off.", "Spins are opposed in all of the Ni–Ni pairs at 6.18 Å and in all at 6.41 Å. With its spins parallel, the net moment is 2.00 μB per formula unit, which counts the spin outside the spheres too.", "This is the lowest state found from seven collinear starts. The list's distances and energies, per Ni, are from rougher runs with fewer k-points, on the structure relaxed from parallel spins. With the full k-points, and relaxed only where that promised a gain, this state lies 1.7 meV per Ni below parallel spins. Relaxing this order promised next to no gain, so its structure is the one to which the parallel start relaxed. The list leaves out further states, from −0.1 up."]}}